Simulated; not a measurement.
{"formula": "Bi2O2(SeO3)", "space_group": "Aem2", "property": "pair of antisites", "of": {"defect": "O and Se on each other's sites", "ends_as": "another defect, in which an exchanged atom lies far from the site that it was given", "charge": 0}, "method": {"name": "r²SCAN+rVV10 supercell, relaxed in a fixed cell", "program": "dft", "known_error": "It wasn't checked against measurement; in seven tests a larger cell changed it by up to 0.34 eV, and may change it by more where the two atoms aren't neighbours or leave their sites."}, "notes": ["Two nearby atoms of unlike elements, from among O and Se, were exchanged in a supercell of 96 atoms that repeats every 11.3 Å, and all atoms were relaxed in the fixed cell.", "Only the neutral defect was calculated, though in a crystal with a gap a charged one may cost less.", "An element's sites are numbered in the order in which the structure lists them.", "The values leave out spin–orbit coupling.", "The remaining notes are on the crystal's structure and ground state.", "Without spin–orbit coupling, a wide gap in r²SCAN+rVV10 of an oxide of Bi is typically within about 10% of the measured edge of absorption.", "With spin–orbit coupling a gap in r²SCAN+rVV10 is usually too narrow, so it needn't be nearer the real one than the gap without."], "caution": "Some of these results are doubtful; see the notes after them.", "values": {"energy_to_exchange_two_nearby_atoms_eV": 6.04}, "structure": {"cell": {"a": 11.324, "b": 16.244, "c": 5.475}, "sites": [["Bi", "4c", 0.1193, 0.25, 0], ["Bi", "4c", 0.379, 0.25, 0.4682], ["Bi", "8d", 0.1113, 0.0851, 0.4653], ["Se", "8d", 0.3599, 0.0852, 0.9533], ["O", "4a", 0, 0, 0.2499], ["O", "4c", 0.2045, 0.25, 0.3635], ["O", "8d", 0.0109, 0.1625, 0.1958], ["O", "8d", 0.2301, 0.0548, 0.0796], ["O", "8d", 0.3029, 0.1565, 0.7525], ["O", "8d", 0.4221, 0.1452, 0.1732]], "relaxed_in": "r²SCAN+rVV10", "starting_structure": "a measured one from the Crystallography Open Database"}, "ground_state": {"method": "r²SCAN+rVV10", "program": "dft", "energy_above_hull_meV_per_atom": 0, "magnetic_order": "none"}, "notes_on_the_results": {"notes": ["The cheapest pair that stays exchanged is O6–Se (1.70 Å), whose exchange takes 6.04 eV.", "The exchanged Se ends 1.2 Å from the site that it was given, so the energy is that of what the swap turns into, and not of a plain pair of antisites. The distances that shorten by 0.4 Å or more, to under 3.6 Å, are 1 Se–Se from 3.07 to 2.38 Å, 1 Bi–O from 3.44 to 2.59 Å, 1 Bi–O from 3.66 to 2.90 Å, 1 Se–Se from 4.10 to 3.40 Å, 1 Se–Se from 4.64 to 3.55 Å, 2 Bi–O from 3.85 to 3.23 Å and 9 more, which may include new bonds. Besides, 4 O and 1 Se move by 0.7 to 1.2 Å.", "The crystal's gap in r²SCAN+rVV10 is 3.32 eV, and the swap leaves 2.0 electrons in it, about 0.6 eV above the valence band, and 2.0 empty states in it, about 2.9 eV above the valence band. Further filled levels lie up to about 0.2 eV above the valence band.", "A learned potential (PET-OMat) finds the crystal itself ready to distort, which may be its own error, so DFT started from the undistorted crystal. Other minima weren't looked for, and one may be lower. Also relaxed: O5–Se (1.72 Å), 0.20 eV higher; O4–Se (1.70 Å), 0.41 eV higher; O2–Se (3.91 Å), 2.06 eV higher; O1–Se (4.60 Å), 2.18 eV higher; O3–Se (4.60 Å), 2.68 eV higher. O3–Se (4.35 Å) and O1–Se (4.45 Å) don't count, since on relaxing one of the two atoms goes back to its own site. The relaxation kept any symmetry that the pair has, which may be all that stops its atoms from going back.", "The remaining notes are on the crystal's structure and ground state.", "The ground state's band edges weren't searched for again with spin–orbit coupling, so its gap with that may be too wide."]}, "run_times": {"this_property": ["The learned potential PET-OMat, relaxations of a supercell with an antisite pair (96 atoms, 8 defect positions): 3.6 min on 16 vCPUs (AMD EPYC).", "r²SCAN+rVV10 relaxation in a fixed cell, 11 runs (96 atoms, 4 k-points): from 72 s (8 steps) to 10 min (62 steps) on 16 vCPUs (AMD EPYC), summing to 46 min.", "r²SCAN+rVV10 single point, 19 runs (96 atoms): from 35 s (4 k-points, spin-polarised) to 2.0 min (16 k-points) on 16 vCPUs, summing to 18 min.", "r²SCAN+rVV10 single point (32 atoms, 48 k-points): 58 s on 4 vCPUs (Intel Xeon 6975P-C).", "Together these used 18 vCPU-hours.", "Its runs, timed or not, include those on the perfect crystal."]}}